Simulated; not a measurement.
{"formula": "InI", "space_group": "Cmcm", "property": "relaxed structure and ground state", "method": {"name": "LDA", "program": "dft", "in_general": "The crystal is relaxed with density functional theory in a plane-wave PAW code, using LDA, the local density approximation, with spin. DFT starts from a learned potential's guess (PET-MAD or PET-OMat) where that lies near the starting structure, and from the starting structure too where the guess goes far. A few collinear magnetic orders are tried wherever a moment survives, and the relaxation keeps the starting symmetry unless such an order lowers it. All this is at 0 K, for perfectly ordered crystals, without zero-point energy, spin–orbit coupling, a Hubbard U or long-range dispersion forces.", "caveats": ["Spin–orbit coupling, which is left out, may narrow this gap. In our tests on 207 iodides, pooled over methods from PBE and r²SCAN to hybrids and G₀W₀, it took 0.2 eV off the gap in the median, and up to 0.5.", "Its PAW files were made for PBE, and in tests two programs' LDA formation energies typically differed by 0.01 eV per atom, and by 0.02 in oxides."]}, "structure": {"cell": {"a": 4.683, "b": 12.263, "c": 4.591}, "sites": [["In", "4c", 0, 0.0964, 0.25], ["I", "4c", 0, 0.3546, 0.25]], "relaxed_in": "LDA", "starting_structure": "a measured one from the Crystallography Open Database", "before_relaxation": {"space_group": "Cmcm", "cell": {"a": 4.763, "b": 12.781, "c": 4.909}, "sites": [["In", "4c", 0, 0.1014, 0.25], ["I", "4c", 0, 0.3557, 0.25]]}}, "values": {"volume_Å3_per_atom": 32.95, "density_g_per_cm3": 6.09, "formation_energy_eV_per_atom": -0.42, "band_gap_eV": 0.72, "least_direct_gap_eV": 0.83, "magnetic_order": "none"}, "measured": ["Measured at an unlisted temperature: a = 4.763 Å, b = 12.781 Å and c = 4.909 Å (Meyer and Staffel, Zeitschrift für anorganische und allgemeine Chemie 574, 114, 1989; COD 1541230). The relaxed volume is 11.8% smaller. In the measured cell, the relaxed fractional coordinates put every atom within 0.07 Å of its measured place."], "notes_on_the_results": {"notes": ["Relaxed InI: space group Cmcm, 4 atoms in the primitive cell, 32.95 Å³ per atom, 6.09 g/cm³", "Neighbours: In has 7 I (1 at 3.17, 4 at 3.33 and 2 at 3.78 Å) and 2 In at 3.30 Å. I has 7 In (1 at 3.17, 4 at 3.33 and 2 at 3.78 Å).", "Formation energy: −0.420 eV per atom, from tetragonal In (space group I4/mmm) and solid I₂ (space group Cmce).", "Magnetism: no moments survive from a start with parallel spins.", "Band gap (LDA): 0.72 eV, indirect, from a point near k = (0.42, 1, 0) to a point near k = (0, 1, 0.3). The least direct gap is 0.83 eV, at a point near k = (0, 1, 0.3). Spin–orbit coupling, which is left out, may narrow this gap. In our tests on 207 iodides, pooled over methods from PBE and r²SCAN to hybrids and G₀W₀, it took 0.2 eV off the gap in the median, and up to 0.5. Here k is in the reciprocal axes of the conventional cell."]}, "run_times": {"this_calculation": ["LDA single point (4 atoms, 75 k-points, spin-polarised): 11 s on 4 vCPUs (Intel Xeon).", "LDA relaxation, 2 runs (4 atoms): 13 s (75 k-points, 9 steps) and 21 s (270 k-points, 6 steps) on 4 vCPUs (Intel Xeon).", "LDA single point with band energies, 5 runs (4 atoms, 200 k-points): from 4 s (bands at 11 k-points) to 23 s (bands at 174 k-points) on 4 vCPUs (Intel Xeon), summing to 47 s.", "Together these used 6.1 vCPU-minutes."]}}